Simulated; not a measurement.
{"material": "amorphous Ga₃₀As₅S₆₅", "family": "infrared chalcogenide glasses", "design": {"base": "S", "second": "As", "second_percent": 5, "third": "Ga", "third_percent": 30, "fourth": null, "fourth_percent": 0}, "nominal_atomic_percent": {"As": 5.0, "Ga": 30.0, "S": 65.0}, "method": "One cell of this glass. A learned potential (a NEP) made a melt of about 100 atoms at 1400 K. The DFT code then cooled it on r²SCAN+rVV10's own forces, from 1200 to 300 K at 14 K/ps under 0.3 GPa, at Γ, with large-core PAW datasets, a cutoff of 300 eV, a smearing of 0.15 eV, steps of 7 fs and a loose convergence of the electrons. It then relaxed the atoms and the volume at 0 K, with its usual datasets. One cell's values scatter about the glass's. The load was chosen to bring six trial glasses near their measured densities when a learned potential cooled them. So fast a quench leaves more disorder than a real glass has, and the composition may really crystallise or unmix. The DFT code calculated the cells in r²SCAN+rVV10 at Γ, without spin. A cell counts as relaxed if no force is over 0.15 eV/Å. A learned potential proposes how the ions follow a strain or a field, and directions in which it slides are pinned. That can leave one cell's modulus a fifth too high. The moduli are Voigt's averages, an upper bound. Neighbours are counted within 0.4 Å of the sum of their covalent radii but not across four-membered rings, and their means are over the atoms. The mean bond length averages each kind of bond's median. The formation energy is from the elements' crystals, in the same build and at the same cutoff but on their own k-meshes, with no correction. The electrons' responses are plain r²SCAN's. ε∞ and the Born charges are by perturbation theory, on a shifted 2×2×2 mesh. The spectrum is the DFT code's, of independent electrons on a 2×2×2 mesh, with the empty bands raised by HSE06's shift. Tauc's line is fitted where α is 100,000 to 400,000 per cm. The index is at 1550 nm, from that spectrum alone. The index leaves out the defects' absorption, below the Tauc gap or under 0.25 eV in r²SCAN. From that cut up to the foot of the range of Tauc's fit, or to 0.2 eV above the cut if that is higher, ε₂ is capped by a curve of Tauc's form, (1 − cut/E)², which is scaled to meet the spectrum there, so that ε₂ falls to zero with no step. That shape is a choice. The cut, and the share of ε₂ that the cap keeps, are the whole glass's. A nearly gapless cell's index can be a fifth from the others'.", "check_against_measurements": "None of these values has been checked against measurements.", "atoms_in_the_cell": {"As": 5, "Ga": 29, "S": 63}, "density_g_per_cm3": 3.13, "youngs_modulus_gpa": null, "mean_coordination": 2.948, "mean_bond_length_angstrom": 2.29, "formation_energy_ev_per_atom": -0.508, "static_dielectric_constant": 8.919, "refractive_index": 2.239, "tauc_gap_ev": 2.425, "bulk_modulus_gpa": null, "shear_modulus_gpa": null, "electronic_dielectric_constant": 5.37, "hse06_gap_between_levels_at_gamma_ev": 2.536, "failures": [], "structure_relaxed_by_dft": {"cubic_cell_side_angstrom": 13.282, "positions_angstrom": {"As": [[7.625, 8.499, 1.732], [2.902, 5.339, 6.37], [12.799, 11.496, 7.631], [2.292, 6.715, 0.452], [2.472, 9.304, 7.851]], "Ga": [[1.776, 12.831, 11.405], [11.318, 10.444, 3.055], [5.55, 4.83, 9.507], [10.905, 13.014, 0.244], [4.222, 1.439, 9.637], [7.878, 10.698, 12.36], [13.164, 12.555, 4.017], [6.505, 3.158, 11.759], [6.378, 12.71, 5.645], [5.836, 9.145, 6.779], [10.599, 6.302, 5.955], [8.315, 0.962, 0.709], [5.397, 0.518, 2.908], [5.82, 3.313, 5.563], [12.953, 5.161, 2.98], [6.534, 6.692, 12.506], [12.534, 9.557, 6.03], [4.308, 9.463, 0.503], [5.041, 13.064, 12.923], [7.793, 2.132, 8.521], [4.541, 10.202, 3.89], [1.292, 9.781, 12.299], [10.034, 11.835, 6.164], [9.94, 12.365, 10.088], [0.299, 6.937, 7.776], [3.328, 4.443, 3.197], [12.676, 6.422, 12.689], [6.025, 3.835, 1.843], [10.614, 7.156, 2.22]], "S": [[11.021, 4.123, 6.509], [11.512, 7.787, 7.472], [2.292, 1.253, 8.476], [3.911, 3.818, 1.146], [8.268, 8.359, 12.731], [2.44, 3.565, 5.077], [7.916, 11.451, 10.296], [5.773, 8.508, 4.638], [12.566, 3.104, 3.764], [3.984, 12.756, 10.926], [0.184, 10.289, 3.943], [6.042, 0.805, 8.491], [0.087, 9.583, 10.334], [10.306, 1.891, 0.525], [5.628, 4.885, 3.906], [1.339, 8.228, 6.142], [3.067, 9.917, 2.264], [8.453, 6.587, 2.481], [1.762, 6.11, 2.743], [1.298, 8.074, 9.585], [8.43, 6.716, 5.618], [5.557, 7.525, 1.169], [11.904, 6.903, 4.12], [0.497, 2.025, 2.447], [4.623, 4.1, 7.478], [4.222, 8.015, 7.989], [11.372, 12.68, 2.589], [8.42, 0.055, 6.248], [7.89, 3.521, 6.607], [7.733, 8.933, 7.969], [5.518, 6.804, 10.549], [7.666, 3.971, 9.923], [3.378, 11.179, 5.654], [3.833, 0.448, 1.348], [11.641, 12.271, 11.535], [1.282, 4.932, 7.887], [5.937, 11.049, 0.239], [7.857, 6.897, 7.598], [10.761, 9.198, 1.314], [1.306, 5.284, 12.344], [3.349, 9.026, 11.838], [6.308, 11.789, 3.539], [10.199, 9.915, 5.006], [10.665, 11.026, 8.305], [4.981, 11.386, 6.965], [10.984, 6.623, 11.207], [7.335, 4.609, 0.052], [9.92, 1.289, 8.993], [10.482, 2.38, 10.729], [9.591, 3.209, 5.38], [0.827, 0.847, 9.91], [7.212, 1.926, 2.498], [11.584, 5.41, 9.659], [4.953, 1.227, 5.117], [6.939, 0.979, 12.154], [1.13, 11.829, 13.231], [1.525, 0.739, 3.686], [12.113, 3.517, 10.321], [11.575, 5.358, 1.123], [4.359, 3.352, 10.955], [8.883, 11.965, 0.777], [0.482, 8.178, 0.544], [12.059, 13.06, 6.073]]}}, "notes_on_the_results": {"why_null": "Values of youngs_modulus_gpa, bulk_modulus_gpa and shear_modulus_gpa that aren't known to be sound are left out."}, "run_times": ["melt and quench on a learned NEP in LAMMPS, and an anneal on PET-MAD-S 1.6, of which only 4 hot melts are used here, 6 runs (97 to 103 atoms): 1,010 to 1,397 s each on 4 vCPUs (AMD EPYC).", "r²SCAN+rVV10 dynamics in the DFT code, for one of a quench's four stages, 16 runs (97 to 103 atoms): 270 to 423 s each on one H100.", "r²SCAN+rVV10 relaxation, 4 runs (97 to 103 atoms): 37 to 59 s each on 8 vCPUs (AMD EPYC).", "r²SCAN optical spectrum and HSE06 levels in the DFT code, 4 runs (97 to 103 atoms): 55 to 203 s each on 16 vCPUs (AMD EPYC, Intel Xeon).", "r²SCAN+rVV10 elastic constants in the DFT code, with the ions' moves proposed by the learned potential PET-MAD-S 1.6, 4 runs (97 to 103 atoms): 141 to 182 s each on 16 vCPUs (AMD EPYC).", "r²SCAN response to a field in the DFT code, 4 runs (97 to 103 atoms): 15 to 16 s each on one H100.", "r²SCAN+rVV10 force constants in the DFT code, along moves proposed by the learned potential PET-MAD-S 1.6, 4 runs (97 to 103 atoms): 113 to 383 s each on 16 vCPUs (AMD EPYC, Intel Xeon)."]}